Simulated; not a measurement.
{"formula": "La2Cu2O2TeS", "space_group": "P4mm", "property": "point defect", "of": {"defect": "N on S's site"}, "method": {"name": "DD-RSH-CAM supercell at one k-point, with the atoms held where r²SCAN left them after a search in PBEsol, and corrected for its size", "program": "VASP 6.6.1, with our DFT code for the band gap and the permittivities, and pydefect 0.10.1 for the correction", "known_error": "Four deep acceptors' levels were 0.4 to 1.2 eV deeper than measured."}, "notes": ["Charges from +1 to −1 were calculated, in a supercell of 64 atoms whose images lie 11.5 Å apart. There, at one mean-value k-point, away from Γ, VASP relaxed eight defect structures with PBEsol, and then, with r²SCAN, the best at each charge that the defect held. A relaxation stops, often at its first step in the second functional, once it is predicted to gain under 4 meV more in the first or 8 meV in the second, and that gain is counted. One that runs out of steps may have up to 50 meV left. The size correction (after Kumagai and Oba) uses a static permittivity of 17 to 23 by axis.", "Only the nearest neighbours are listed, so longer bonds may be left out.", "The remaining notes are on the crystal's structure and ground state.", "r²SCAN puts Cu's and Ag's filled d levels too high, so such a compound's gap is typically 0.6 to 1.1 eV too narrow, and can close.", "With spin–orbit coupling a gap in r²SCAN is usually too narrow, so it needn't be nearer the real one than the gap without."], "caution": "Some of these results are doubtful; see the notes after them.", "values": {"host_band_gap_eV": 2.59, "stable_charges": [0, -1], "further_charges_may_be_stable": true, "transition_levels": [{"charges": "0/-1", "above_valence_band_eV": 0.65, "below_conduction_band_eV": 1.94}]}, "structure": {"cell": {"a": 4.075, "c": 9.011}, "sites": [["La", "1a", 0, 0, 0], ["La", "1b", 0.5, 0.5, 0.2725], ["Cu", "2c", 0.5, 0, 0.6798], ["O", "2c", 0.5, 0, 0.1371], ["Te", "1a", 0, 0, 0.488], ["S", "1b", 0.5, 0.5, 0.8194]], "relaxed_in": "r²SCAN", "starting_structure": "a calculated one from the Open Quantum Materials Database"}, "ground_state": {"method": "r²SCAN", "program": "our DFT code", "energy_above_hull_meV_per_atom": 25, "magnetic_order": "none"}, "notes_on_the_results": {"notes": ["VASP then ran DD-RSH-CAM on three of the defect's structures and on the perfect cell, with the atoms held. Those are the states that were stable in r²SCAN or might become so, and the hybrid hasn't tested any other charge. The valence-band top is the perfect cell's highest level, moved by r²SCAN's step from its k-point to the true top, and the gap of 2.6 eV is DD-RSH-CAM's by our DFT code. These values leave out spin–orbit coupling, which narrows the ground state's gap by 0.13 eV. DD-RSH-CAM's share of exact exchange falls from 100% at short range to 14% at long range, which is the inverse of the crystal's electronic permittivity, and is half way between at 0.4 Å. In our tests DD-RSH-CAM gives Cu₂O its measured gap, but makes those of CuCl, CuBr and CuI 0.5 to 0.8 eV too wide.", "As the Fermi level rises through the gap, the defect's charge goes from 0 to −1. (0/−1) lies 0.65 eV above the valence-band top and 1.94 eV below the conduction-band bottom. No positive state was found to be stable in the gap (but no starting structure put a second hole into the first one's distortion).", "Counting from the valence-band top, the study from r²SCAN's energies, in HSE06's gap of 2.3 eV, has (0/−1) at 0.41 eV. That puts (0/−1) 1.89 eV below HSE06's conduction-band bottom. That study's energy at a charge of 0 isn't plain r²SCAN's, whose self-interaction tends to spread a carrier. The trapped hole's energy is taken from its orbital, as calculated in the same structure without that carrier.", "At a charge of −1, it has 4 Cu at 2.03 to 2.06 Å and 4 La at 3.24 Å, where S had 4 Cu at 2.39 Å and 4 La at 3.31 Å. At a charge of 0, with one unpaired electron and 55% of the atoms' spin on one N, it has 4 Cu at 1.96 Å and 2 La at 3.50 Å, where S had 4 Cu at 2.39 Å and 4 La at 3.31 Å (of which 2 La are now 3.53 Å away), and lies 0.4 Å off the site.", "With self-interaction taken out, the study in r²SCAN traps a hole 0.41 eV from the valence-band top, at a charge of 0. Methods can differ by half an eV or more on such a carrier, even on one structure.", "Much of the conduction-band bottom lies on La, whose 4f levels r²SCAN misplaces, so the defect's levels are less sure than usual."]}, "run_times": {"this_property": ["Our DFT code, r²SCAN DFPT permittivity and Born charges with their ground state (8 atoms, 100 k-points, 324-point k-mesh for the density and further k-points of its own for the field's response): 74 s on 4 vCPUs (AMD EPYC).", "Our DFT code, RPA@r²SCAN dielectric matrix at one q-point with its ground state (8 atoms, 4 k-points, 1,343 empty bands, 150 eV screening cutoff): 19 s on 16 vCPUs (AMD EPYC).", "Our DFT code, DD-RSH-CAM single point (8 atoms, 64 k-points): 52 s on 16 vCPUs (Intel Xeon).", "Our DFT code, DD-RSH-CAM's screened stand-in single point with band energies (8 atoms, 64 k-points, bands at 1 k-point): 54 s on 16 vCPUs (AMD EPYC).", "Our DFT code, r²SCAN single point (8 atoms, 64 k-points): 10 s on 4 vCPUs (AMD EPYC).", "Our DFT code, HSE06 single point with band energies (8 atoms, 64 k-points, bands at 1 k-point): 45 s on 16 vCPUs (AMD EPYC).", "Our DFT code, r²SCAN single point with band energies (8 atoms, 128 k-points, bands at 4 k-points): 12 s on 4 vCPUs (AMD EPYC).", "Our DFT code, r²SCAN DFPT Γ-point phonons, permittivity and Born charges with their ground state (8 atoms, 100 k-points, 324-point k-mesh for the density and further k-points of its own for the field's response): 37 s on 16 vCPUs (AMD EPYC).", "pydefect, finite-size charge corrections, 12 runs: 2 to 3 s each on 4 vCPUs, summing to 28 s.", "Its runs, timed or not, include those on the perfect crystal, and the semilocal search for the defect's structures."]}}